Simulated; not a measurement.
{"formula": "Ag3TiF7", "space_group": "R3m", "property": "large polarons", "method": {"name": "r²SCAN, by Fröhlich's model and Feynman's solution of it, from the band masses, the Born charges and the vibrations at Γ", "program": "dft", "known_error": "In our tests on six simple semiconductors and halides, the electrons' coupling lay within 20% of the value that follows from measurements in five (listed by Devreese, arXiv:cond-mat/0004497) and was half of it in CuCl (whose measured phonon we took from memory), and holes, edges of d or f bands and compounds of Pb, Bi or Po weren't tested."}, "notes": ["Masses are in electron masses, at the polar phonons' energy from each band edge, and α is the Fröhlich coupling. The model leaves out short-range forces, which can trap a carrier whatever its α.", "Here k is in the reciprocal vectors of the cell that is given.", "The remaining notes are on the crystal's structure and ground state.", "r²SCAN puts Cu's and Ag's filled d levels too high, so such a compound's gap is typically 1 to 2 eV too narrow, and can close."], "caution": "Some of these results are doubtful; see the notes after them.", "structure": {"cell": {"a": 7.198, "c": 9.718}, "sites": [["Ag", "9b", 0.1387, 0.8613, 0], ["Ti", "3a", 0, 0, 0.6222], ["F", "3a", 0, 0, 0.4251], ["F", "9b", 0.1188, 0.8812, 0.7574], ["F", "9b", 0.1834, 0.8166, 0.2424]], "relaxed_in": "r²SCAN", "starting_structure": "a calculated one from the Alexandria database"}, "values": {"electron_frohlich_coupling": 2.86, "electron_polaron_binding_meV": 123, "electron_polaron_mass_m_e": 1.3, "hole_frohlich_coupling": null, "hole_polaron_binding_meV": null, "hole_polaron_mass_m_e": null, "mean_longitudinal_polar_phonon_meV": 42}, "ground_state": {"method": "r²SCAN", "program": "dft", "energy_above_hull_meV_per_atom": 31, "magnetic_order": "none"}, "notes_on_the_results": {"notes": ["ε∞ is 3.45 and ε₀ is 9.19, and 1/ε∞ − 1/ε₀, as a mean over directions, is 0.180. The longitudinal polar modes that screen most lie between 23 and 71 meV. One mean stands for them only roughly.", "Electrons, at Γ: the conductivity mass is 0.69, and α uses ⟨√m⟩² = 0.70. Summed over the polar modes, α is 2.86, and with a mean phonon of 41 meV the length √(ħ/2mω) is 11.5 Å. The polaron is bound by 123 meV, and its mass is 1.3.", "Holes, at the zone-boundary point k = (0.5, 0, 0.5): the conductivity mass is 5.2, and α uses ⟨√m⟩² = 8.3. Summed over the polar modes, α is 9.87, and with a mean phonon of 41 meV the length √(ħ/2mω) is 3.3 Å. The polaron is bound by 546 meV, and its mass is 6600. With the band's anisotropy, the coupling is taken to add to the polaron's mass as α = 16.61 would in a round band. By direction and band, the masses run from about 1.8 to 29 or more, so one mass stands for them only roughly. The polaron's binding and mass are unsure, since so strongly coupled a carrier may well trap itself and hop, which a large polaron's model doesn't describe. None of these numbers for the holes counts as a value, since in r²SCAN another valley at the zone-boundary point k = (0, 0.5, 1), or a flat stretch of the band, lies within 0.05 eV of their edge, and the model leaves that out."]}, "run_times": {"this_property": ["r²SCAN DFPT Γ-point phonons, permittivity and Born charges with their ground state (11 atoms, 108 k-points, further k-points of its own for the field's response): 40 s on 16 vCPUs (Intel Xeon).", "r²SCAN single point with band energies, 5 runs (11 atoms, 80 k-points): from 11 s (bands at 6 k-points) to 35 s (bands at 98 k-points) on 4 vCPUs (Intel Xeon), summing to 94 s.", "Together these used 17 vCPU-minutes."]}}